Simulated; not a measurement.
{"material": "amorphous La₀.₉Hf₀.₁O₁.₅₅ on Si", "family": "amorphous insulators on silicon, germanium and other cubic channels", "design": {"channel": "Si", "host": "La", "guest": "Hf", "share": 0.1, "nitrogen": 0}, "what": "band alignment of amorphous La₀.₉Hf₀.₁O₁.₅₅ and Si(001), as the mean of 10 stacks", "method": "A stack is periodic, with two abrupt interfaces on Si(001), and has no native oxide, interlayer, hydrogen or fixed charge. The insulator has just enough extra anions to take the electrons of the faces' cut bonds. The insulator was melted and quenched between the faces by the learned potential PET-MAD, with every mass set to 25 u, under restraints that keep the channel whole, its back bonds free of anions, the anions apart and the film unpolarised. Then r²SCAN relaxed it for up to about eight steps at one k-point, with the channel's inner planes held, and lined up the two sides by the potentials at their atoms. The insulator's edges are medians over 6 cells of the glass alone, which PET-MAD quenched and r²SCAN relaxed. They are from PBE0 with 1/ε∞ of exact exchange, in one snapshot of PET-MAD's zero-point and 300 K vibrations. The channel's edges are HSE06's at r²SCAN's lattice, with the valence edge raised as spin–orbit coupling raises r²SCAN's. The code is our DFT code, but for the channel's lattice and spin–orbit shift and the glass's ε∞, which are VASP's. The optical permittivity is from r²SCAN in VASP.", "check_against_measurements": {"summary": "This method failed its check, against internal photoemission from one group on 12 channels and photoemission from seven groups on silicon. Between channels, a change in the insulator's conduction edge over the channel's valence edge was 0.68 eV off (root mean square), where 0.5 was allowed and predicting no change gives 0.70. A change of insulator was 0.69 eV off for electrons, against 0.64, and 0.87 for holes, against 0.92. Without silica, both were about twice as far off as predicting no change. Against internal photoemission, the conduction edges of insulators other than silica lay 0.5 eV too low on silicon, on average, and 0.5 eV too high on germanium. Barriers for holes were 0.7 eV too high on average, and Al₂O₃'s and HfO₂'s on silicon 0.9 to 2.3 eV too high. Nine of the alloy channels weren't compared, SiGe among them. The channel's gap, which the barrier for electrons subtracts, is unchecked, as are the density, the permittivity and the bonds.", "properties": {}}, "caveats": ["The potential feels no long-range field, and it sets where the ions near the interface end up, and so the interface's dipole. Melting eight pairs again in r²SCAN moved their mean barriers by up to 0.7 eV, and the standard errors leave that out.", "A stack has a gap if r²SCAN gives it over 0.3 eV at its one k-point. The others are averaged in, and the mean is unsound if they are the majority.", "By our own rule, a cell is partly crystallised if its cations' strongest Bragg peak is over half a perfect crystal's. Glassy ones have 0.15 to 0.4 of it, and some lie between.", "The hybrid's gaps of these glasses can miss those of real films by about 2 eV either way. Silica's is 9.9 eV against a measured 8.9 (Afanas'ev and Stesmans, 2000)."], "against_photoemission": "This very pair wasn't compared. In the check's AlLaO₃ on Si, the insulator's conduction edge over the channel's valence edge is within 0.1 eV of one group's measured value, and the barrier for holes is 0.36 eV above what follows from that group's gap of the insulator. In the check's LaLuO₃ on Si, the insulator's conduction edge over the channel's valence edge is 0.12 eV below one group's measured value, and the barrier for holes is 0.21 eV above what follows from that group's gap of the insulator. In the check's LaScO₃ on Si, the insulator's conduction edge over the channel's valence edge is 0.18 eV below one group's measured value, and the barrier for holes is within 0.1 eV of what follows from that group's gap of the insulator. This design may miss by another amount.", "percent_of_stacks_with_a_gap": 100.0, "channel_gap_ev": 1.117, "values": {"electron_barrier_ev": 1.825, "hole_barrier_ev": 2.216, "insulator_gap_ev": 5.158, "density_g_cm3": 6.406, "optical_permittivity": 4.188}, "standard_errors_of_sampling": {"electron_barrier_ev": 0.168, "hole_barrier_ev": 0.098, "insulator_gap_ev": 0.164, "density_g_cm3": 0.056, "optical_permittivity": 0.036}, "standard_deviation_between_stacks_ev": 0.247, "with_the_glass_edges_from": {"r2scan": {"electron_barrier_ev": 1.257, "hole_barrier_ev": 1.407}, "hse06": {"electron_barrier_ev": 1.578, "hole_barrier_ev": 2.076}, "dielectric_dependent_pbe0_at_rest": {"electron_barrier_ev": 1.902, "hole_barrier_ev": 2.395}}, "partly_crystallised_but_counted_with_the_rest": {"stacks": "0 of 10", "cells_of_the_glass": "2 of 6"}, "definitions": "The barrier for holes is the channel's valence edge less the insulator's, and that for electrons is the insulator's conduction edge less the channel's. By our own rule, the glass's valence edge passes over one filled level for every 20 anions, which in oxides usually puts it 0.2 to 0.7 eV under the highest, and with nitrogen can put it further. Its conduction edge passes over up to as many empty levels that are spread over fewer than ten atoms.", "run_times": ["r²SCAN and HSE06 on the channel's crystal in our DFT code (8 atoms): 26 s on 16 vCPUs (Intel Xeon).", "melt, quench and vibrations of the glass with PET-MAD, 6 runs (92 atoms): 702 to 2,034 s each on 4 vCPUs (AMD EPYC, Intel Xeon).", "r²SCAN relaxation of the glass in our DFT code, 6 runs (92 atoms): 170 to 773 s each on 16 vCPUs (AMD EPYC, Intel Xeon).", "levels of the glass in our DFT code, once with HSE06 and twice with dielectric-dependent PBE0, 6 runs (92 atoms): 469 to 843 s each on 16 vCPUs (AMD EPYC, Intel Xeon).", "melt and quench of the insulator on the channel with PET-MAD, 10 runs (206 atoms): 466 to 1,811 s each on 16 vCPUs (AMD EPYC, Intel Xeon).", "r²SCAN relaxation of the stack in our DFT code, 10 runs (206 atoms): 131 to 297 s each on 16 vCPUs (AMD EPYC, Intel Xeon)."]}